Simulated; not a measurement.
{"formula": "LaAsP4", "space_group": "P2_1/m", "property": "Seebeck coefficient against doping and temperature", "of": {"carriers": "holes"}, "method": {"name": "Boltzmann equation at a constant relaxation time, on r²SCAN's bands with spin–orbit coupling", "program": "The DFT code and BoltzTraP2 26.3.1", "known_error": "In our tests on 18 doped crystals with gaps under 1 eV in r²SCAN, it missed 76 measured coefficients by 24 μV/K in the median, and nine in ten by under 100. Our checks add no k-points between the lines that a note describes, so a value can occasionally be off by several times what they show, above all where many bands cross near an edge, as in a supercell."}, "notes": ["The undoped values hang on the gap, and the coefficient above all on the assumption that electrons and holes have the same relaxation time.", "Each mass is that of one parabolic band with as many holes and the same conductivity or Seebeck coefficient. Those are of the holes alone, and count the undoped crystal's own among them.", "The values without an axis are for grains of all orientations side by side. In so low a symmetry the axes are the conductivity's principal ones, which are found anew at each doping and temperature.", "While one sign of carrier conducts, the coefficient depends on how the relaxation time changes with energy, and not on its length. The second set of values has scattering in proportion to the density of states, which in doped crystals missed measurements by more, nearly always falling short, and sometimes had the wrong sign.", "The highest power factor is sought among the dopings of 10¹⁷ to 10²¹ per cm³ that give the coefficient the carriers' own sign, and leave the Fermi level within 0.5 eV of the gap.", "Doping only moves the Fermi level in the static crystal's bands, which is crude at 10²¹ per cm³. Phonon drag and polarons are left out, and whether the crystal can be so doped or so heated isn't calculated."], "caution": "Some of these results are doubtful; see the notes after them.", "structure": {"cell": {"a": 5.132, "b": 9.862, "c": 5.597, "beta": 102.21}, "sites": [["La", "2e", 0.0085, 0.25, 0.1488], ["As", "2e", 0.7101, 0.25, 0.5921], ["P", "4f", 0.2975, 0.0265, 0.8989], ["P", "4f", 0.3803, 0.0841, 0.5507]], "relaxed_in": "r²SCAN", "starting_structure": "a calculated one, made by putting other elements into a structure from the Materials Project or the Crystallography Open Database and relaxing it with the learned potential PET-OMat"}, "values": {"net_doping_per_cm3": [1e+18, 1e+19, 1e+20, 1e+21], "seebeck_coefficient_microvolt_per_K": {"300 K": [534, 379, 206, 65], "600 K": [-72, 184, 284, 109], "900 K": [-85, -40, 232, 137]}, "seebeck_coefficient_with_scattering_by_density_of_states_microvolt_per_K": {"300 K": [310, 272, 115, 57], "600 K": [-273, -213, 181, 89], "900 K": [-201, -203, -65, 105]}, "seebeck_coefficient_by_axis_microvolt_per_K": {"best conducting": {"300 K": [549, 374, 197, 59], "600 K": [3, 278, 277, 101], "900 K": [-40, 22, 260, 129]}, "second": {"300 K": [483, 406, 232, 70], "600 K": [-133, 19, 292, 117], "900 K": [-107, -91, 167, 145]}, "third": {"300 K": [505, 385, 230, 84], "600 K": [-168, null, 310, 127], "900 K": [-151, -115, 208, 154]}}, "conductivity_over_relaxation_time_1e18_per_ohm_m_s": {"300 K": [0.028, 0.27, 2.5, 21], "600 K": [0.4, 0.41, 2.3, 20], "900 K": [1.8, 1.7, 2.4, 18]}, "conductivity_over_relaxation_time_by_axis_1e18_per_ohm_m_s": {"best conducting": {"300 K": [0.062, 0.6, 5.6, 42], "600 K": [0.6, 0.73, 4.7, 38], "900 K": [2.6, 2.5, 4.6, 35]}, "second": {"300 K": [0.012, 0.11, 1.1, 12], "600 K": [0.36, 0.29, 1.2, 11], "900 K": [1.5, 1.4, 1.5, 10]}, "third": {"300 K": [0.01, 0.092, 0.85, 11], "600 K": [0.25, 0.21, 0.97, 10], "900 K": [1.2, 1.1, 1.3, 9.8]}}, "undoped_seebeck_coefficient_microvolt_per_K": {"300 K": null, "600 K": -101, "900 K": -89}, "undoped_seebeck_coefficient_with_scattering_by_density_of_states_microvolt_per_K": {"300 K": -451, "600 K": -272, "900 K": -200}, "undoped_seebeck_coefficient_by_axis_microvolt_per_K": {"best conducting": {"300 K": null, "600 K": -40, "900 K": -47}, "second": {"300 K": -276, "600 K": -138, "900 K": -108}, "third": {"300 K": null, "600 K": -189, "900 K": -155}}, "undoped_conductivity_over_relaxation_time_1e18_per_ohm_m_s": {"300 K": 0.01, "600 K": 0.41, "900 K": 1.8}, "undoped_conductivity_over_relaxation_time_by_axis_1e18_per_ohm_m_s": {"best conducting": {"300 K": 0.015, "600 K": 0.61, "900 K": 2.6}, "second": {"300 K": 0.0093, "600 K": 0.38, "900 K": 1.6}, "third": {"300 K": null, "600 K": 0.26, "900 K": 1.2}}, "undoped_carriers_of_each_sign_per_cm3": {"300 K": 1.2e+17, "600 K": 5.2e+18, "900 K": 2.4e+19}, "fermi_level_below_the_valence_band_top_eV": {"300 K": [-0.1, -0.04, 0.03, 0.16], "600 K": [-0.18, -0.14, -0.02, 0.15], "900 K": [-0.21, -0.2, -0.09, 0.13]}, "conductivity_mass_in_electron_masses": {"300 K": [1.0, 1.1, 1.1, 1.3], "600 K": [1.2, 1.2, 1.3, 1.4], "900 K": [1.4, 1.4, 1.4, 1.5]}, "seebeck_mass_in_electron_masses": {"300 K": [1.9, 1.9, 2.2, 2.2], "600 K": [2.2, 2.2, 2.2, 2.0], "900 K": [2.0, 2.0, 2.0, 1.8]}, "highest_power_factor_over_relaxation_time_1e10_W_per_m_K2_s": {"300 K": 14, "600 K": 28, "900 K": 36}, "doping_at_that_power_factor_per_cm3": {"300 K": 4e+20, "600 K": 5e+20, "900 K": 7e+20}, "seebeck_coefficient_at_that_power_factor_microvolt_per_K": {"300 K": 128, "600 K": 164, "900 K": 167}, "gap_of_these_bands_eV": 0.27}, "ground_state": {"method": "r²SCAN", "program": "dft", "energy_above_hull_meV_per_atom": 4, "magnetic_order": "none"}, "notes_on_the_results": {"notes": ["The undoped crystal's own electrons and holes change the coefficient by 10 μV/K or more up to 10¹⁸ per cm³ at 300 K, up to 10¹⁹ at 600 K and up to 10²⁰ at 900 K, and the second set's often at heavier doping and lower temperature too. Those values, of which some even have their sign reversed, hang on the gap, and on giving electrons and holes the same relaxation time. r²SCAN usually makes a gap too narrow. HSE06 gives these bands a gap of 0.63 eV.", "The bands have a gap of 0.27 eV, against a gap of 0.27 eV without spin–orbit coupling. r²SCAN puts empty f bands too low and filled ones too high, so these results would be unreliable if the narrow f bands of La lay near a band edge, which this calculation doesn't tell.", "Within 0.3 eV of their top, the valence bands have maxima at the zone-boundary point k = (0.5, 0, 0) (one valley), at the zone-boundary point k = (0.5, 0, 0) (one valley, 0.07 eV lower) and at the zone-boundary point k = (0.5, 0, −0.5) (one valley, 0.09 eV lower). Here k is in the reciprocal axes of the conventional cell. Valleys with a barrier of under 15 meV between them count as one. Where two bands cross, the interpolation can make the crossing look like a valley.", "The sums count the calculated bands' states within 1.2 eV of the band edges, with BoltzTraP2's limit on the Fermi function's argument (fd._FD_XMAX) set to 60. For the second set, our script finds the mean squared velocity at each energy in bins of 0.005 meV, on up to eight randomly shifted k-meshes.", "BoltzTraP2 interpolated the bands from 682 k-points that symmetry leaves distinct, and misses further points near the edges by about 1 meV. The crystal's lattice planes lie up to 9.9 Å apart, so each k-point near a band edge was put on a line of 12 across the zone, at right angles to those planes. As a check, the sums were repeated with lines of half as many, and with a Fourier series that is smoother from one line to the next, and on a coarser mesh of the interpolated bands, each time with other random shifts. That changes the given tables of Seebeck coefficients and conductivities by 5% or less, with a coefficient's size taken as at least 86 μV/K and at most 500. Any that it changes by over 5%, or doesn't give, is null, as is an axis's coefficient wherever its conductivity is. So is any mass or power factor that rests on one, or itself changes by over 10%, or whose best doping isn't settled.", "The remaining notes are on the crystal's structure and ground state.", "In r²SCAN, a gap as narrow as this crystal's is often half the real one, or less."]}, "run_times": {"this_property": ["r²SCAN+SOC single point with band energies, 3 runs (12 atoms, 72 k-points): from 35 s (bands at 52 k-points) to 64 s (bands at 186 k-points) on 16 vCPUs (Intel Xeon), summing to 2.6 min.", "r²SCAN+SOC single point with band energies, 2 runs (12 atoms, 72 k-points, bands at 200 k-points): 64 to 71 s each on 16 vCPUs (Intel Xeon).", "BoltzTraP2, band interpolation and Boltzmann transport, 4 runs (12 atoms, 7 bands): from 7 s (455 irreducible k-points) to 22 s (682 irreducible k-points) on 4 vCPUs (AMD EPYC), summing to 46 s.", "BoltzTraP2, band interpolation and search for valleys (12 atoms, 7 bands, 288 irreducible k-points): 3 s on 4 vCPUs (Intel Xeon).", "Together these used 81 vCPU-minutes."]}}